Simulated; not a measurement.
{"series": "Wet etching by NH₃, with 3 further water molecules: M(OH)₂(H₂O)–NHM(OH)₂(H₂O)", "what_changes": "the element M", "about": "These values are gathered from the members' own records, and the series may have further members that aren't given here. A pair of members is compared in the methods that have both. The methods disagree on it if two put it in opposite orders, each by more than any stated margin, and it's otherwise too close to tell if one is within that margin. Signs are counted likewise. A percentage is null where the mean size is within the margin. Agreement between methods doesn't show that they're right.", "quantities": [{"quantity": "the free-energy barrier at 25 °C, in kJ/mol, as the largest rise from the separate reactants, their complex or an intermediate", "methods_and_checks": ["Each cluster is a free molecule, whose name gives the bond that breaks after a dash, or as atoms 1 and 2 of its SMILES, and one step's rate isn't a film's etch rate. The functionals' values are def2-TZVPD single points by PySCF 2.15.1, in SMD water unless another continuum is named, on B3LYP-D4's structures, which a learned potential proposed, and with B3LYP-D4's vibrations. Any CCSD(T) is Psi4 1.11's DLPNO, with MP2's correction to the basis limit and ωB97M-V's solvation. The separate reactants are the cluster alone, and the etchant with its waters, each at 1 mol/L but for water, which is pure. Every method's barrier is along the path whose top is the lowest found by ωB97M-V, though it may start from a minimum beside that path, and every method's highest free energy is on that same path, which needn't be the lowest by the other methods. These calculations missed their check against measurements. ωB97M-V's barriers are 13 kJ/mol (17%) off on average for molecules in water, and order 49 of 53 clearly different pairs rightly, but its differences are about as far off as the measured ones are large. Against films' etch rates it's 27 kJ/mol (30%) off for Si, Ge and their compounds, and 44 (54%) too low for metals' oxides. It orders only 24 of 35 clear pairs of films rightly, and wrongly makes nitride faster than silica in dilute HF, and Ge slower than Si in H₂O₂.", "A metal starts with at most four neighbours here, fewer than it has in many solids, and so may react far more easily than its film. Its levels include its uptake of water, which is taken to be fast, so they aren't like for like with a nonmetal's. It can take up only the case's own few waters, which it shares with any second metal, so it may still have too few."], "members": [{"member": "Al(OH)₂(H₂O)–NHAl(OH)₂(H₂O)", "note": "Binding first. The cluster's form has NH₂(Al)(Al) and OH(Al) in place of the named form's NH(Al)(Al) and OH₂(Al), since none was found that is clearly lower by ωB97M-V.", "ωB97M-V": 60.2, "PBE0-D3(BJ)": 64.4, "r²SCAN-D4": 59.1, "LC-ωPBE-D3(BJ)": 65.3, "ωB97M-V in C-PCM": 53.5}, {"member": "Ga(OH)₂(H₂O)–NHGa(OH)₂(H₂O)", "note": "Binding first. The cluster's form has NH₂(Ga)(Ga) and OH(Ga) in place of the named form's NH(Ga)(Ga) and OH₂(Ga), since none was found that is clearly lower by ωB97M-V.", "ωB97M-V": 57.2, "PBE0-D3(BJ)": 62.6, "r²SCAN-D4": 56.2, "LC-ωPBE-D3(BJ)": 64.4, "ωB97M-V in C-PCM": 54.5}], "agreement": {"margin": 4.0, "all methods": {"on_each_member's_sign": {"agree": 2, "disagree": 0}, "on_each_pair's_order": {"agree": 0, "disagree": 0, "too_close_to_tell": 1}}, "PBE0-D3(BJ) against ωB97M-V": {"on_each_member's_sign": {"agree": 2, "disagree": 0}, "on_each_pair's_order": {"agree": 0, "disagree": 0, "too_close_to_tell": 1}, "mean_difference": 4.8, "mean_absolute_difference_as_percent_of_the_mean_size": 8.2, "mean_absolute_difference_in_changes_between_members_as_percent_of_their_mean_size": null}, "r²SCAN-D4 against ωB97M-V": {"on_each_member's_sign": {"agree": 2, "disagree": 0}, "on_each_pair's_order": {"agree": 0, "disagree": 0, "too_close_to_tell": 1}, "mean_difference": -1.05, "mean_absolute_difference_as_percent_of_the_mean_size": 1.8, "mean_absolute_difference_in_changes_between_members_as_percent_of_their_mean_size": null}, "LC-ωPBE-D3(BJ) against ωB97M-V": {"on_each_member's_sign": {"agree": 2, "disagree": 0}, "on_each_pair's_order": {"agree": 0, "disagree": 0, "too_close_to_tell": 1}, "mean_difference": 6.15, "mean_absolute_difference_as_percent_of_the_mean_size": 10.5, "mean_absolute_difference_in_changes_between_members_as_percent_of_their_mean_size": null}, "ωB97M-V in C-PCM against ωB97M-V": {"on_each_member's_sign": {"agree": 2, "disagree": 0}, "on_each_pair's_order": {"agree": 0, "disagree": 0, "too_close_to_tell": 1}, "mean_difference": -4.7, "mean_absolute_difference_as_percent_of_the_mean_size": 8.0, "mean_absolute_difference_in_changes_between_members_as_percent_of_their_mean_size": null}}}, {"quantity": "the path's highest free energy above the separate reactants at 25 °C, in kJ/mol", "methods_and_checks": ["Each cluster is a free molecule, whose name gives the bond that breaks after a dash, or as atoms 1 and 2 of its SMILES, and one step's rate isn't a film's etch rate. The functionals' values are def2-TZVPD single points by PySCF 2.15.1, in SMD water unless another continuum is named, on B3LYP-D4's structures, which a learned potential proposed, and with B3LYP-D4's vibrations. Any CCSD(T) is Psi4 1.11's DLPNO, with MP2's correction to the basis limit and ωB97M-V's solvation. The separate reactants are the cluster alone, and the etchant with its waters, each at 1 mol/L but for water, which is pure. Every method's barrier is along the path whose top is the lowest found by ωB97M-V, though it may start from a minimum beside that path, and every method's highest free energy is on that same path, which needn't be the lowest by the other methods. These calculations missed their check against measurements. ωB97M-V's barriers are 13 kJ/mol (17%) off on average for molecules in water, and order 49 of 53 clearly different pairs rightly, but its differences are about as far off as the measured ones are large. Against films' etch rates it's 27 kJ/mol (30%) off for Si, Ge and their compounds, and 44 (54%) too low for metals' oxides. It orders only 24 of 35 clear pairs of films rightly, and wrongly makes nitride faster than silica in dilute HF, and Ge slower than Si in H₂O₂.", "A metal starts with at most four neighbours here, fewer than it has in many solids, and so may react far more easily than its film. Its levels include its uptake of water, which is taken to be fast, so they aren't like for like with a nonmetal's. It can take up only the case's own few waters, which it shares with any second metal, so it may still have too few."], "members": [{"member": "Al(OH)₂(H₂O)–NHAl(OH)₂(H₂O)", "ωB97M-V": 38.9, "PBE0-D3(BJ)": 36.9, "r²SCAN-D4": 31.2, "LC-ωPBE-D3(BJ)": 44.5, "ωB97M-V in C-PCM": 26.2}, {"member": "Ga(OH)₂(H₂O)–NHGa(OH)₂(H₂O)", "ωB97M-V": 37.0, "PBE0-D3(BJ)": 36.1, "r²SCAN-D4": 28.4, "LC-ωPBE-D3(BJ)": 43.9, "ωB97M-V in C-PCM": 28.2}], "agreement": {"margin": 4.0, "all methods": {"on_each_member's_sign": {"agree": 2, "disagree": 0}, "on_each_pair's_order": {"agree": 0, "disagree": 0, "too_close_to_tell": 1}}, "PBE0-D3(BJ) against ωB97M-V": {"on_each_member's_sign": {"agree": 2, "disagree": 0}, "on_each_pair's_order": {"agree": 0, "disagree": 0, "too_close_to_tell": 1}, "mean_difference": -1.45, "mean_absolute_difference_as_percent_of_the_mean_size": 3.8, "mean_absolute_difference_in_changes_between_members_as_percent_of_their_mean_size": null}, "r²SCAN-D4 against ωB97M-V": {"on_each_member's_sign": {"agree": 2, "disagree": 0}, "on_each_pair's_order": {"agree": 0, "disagree": 0, "too_close_to_tell": 1}, "mean_difference": -8.15, "mean_absolute_difference_as_percent_of_the_mean_size": 21.5, "mean_absolute_difference_in_changes_between_members_as_percent_of_their_mean_size": null}, "LC-ωPBE-D3(BJ) against ωB97M-V": {"on_each_member's_sign": {"agree": 2, "disagree": 0}, "on_each_pair's_order": {"agree": 0, "disagree": 0, "too_close_to_tell": 1}, "mean_difference": 6.25, "mean_absolute_difference_as_percent_of_the_mean_size": 16.5, "mean_absolute_difference_in_changes_between_members_as_percent_of_their_mean_size": null}, "ωB97M-V in C-PCM against ωB97M-V": {"on_each_member's_sign": {"agree": 2, "disagree": 0}, "on_each_pair's_order": {"agree": 0, "disagree": 0, "too_close_to_tell": 1}, "mean_difference": -10.8, "mean_absolute_difference_as_percent_of_the_mean_size": 28.3, "mean_absolute_difference_in_changes_between_members_as_percent_of_their_mean_size": null}}}, {"quantity": "the free energy of the whole reaction with the neutral reagent, between separate molecules with no explicit water at 25 °C, in kJ/mol", "methods_and_checks": ["Each cluster is a free molecule, whose name gives the bond that breaks after a dash, or as atoms 1 and 2 of its SMILES, and one step's rate isn't a film's etch rate. The functionals' values are def2-TZVPD single points by PySCF 2.15.1, in SMD water unless another continuum is named, on B3LYP-D4's structures, which a learned potential proposed, and with B3LYP-D4's vibrations. Any CCSD(T) is Psi4 1.11's DLPNO, with MP2's correction to the basis limit and ωB97M-V's solvation. The separate reactants are the cluster alone, and the etchant with its waters, each at 1 mol/L but for water, which is pure.", "Against eight measured equilibria, ωB97M-V's net reactions are 28 kJ/mol (109%) too favourable for the four in which HF replaces a borate's OH, and 6 (47%) off on average for the rest."], "members": [{"member": "Al(OH)₂(H₂O)–NHAl(OH)₂(H₂O)", "note": "The form of [OH][Al]([OH])(<-[OH2])[NH][Al]([OH])([OH])<-[OH2] that is used has NH₂(Al)(Al) and OH(Al) in place of the named form's NH(Al)(Al) and OH₂(Al), since none was found that is clearly lower by ωB97M-V. The form of [NH2][Al]([OH])([OH])<-[OH2] that is used has NH₃(Al) and OH(Al) in place of the named form's NH₂(Al) and OH₂(Al), since none was found that is clearly lower by ωB97M-V.", "ωB97M-V": -60.7, "PBE0-D3(BJ)": -56.4, "r²SCAN-D4": -57.5, "LC-ωPBE-D3(BJ)": -60.5, "CCSD(T)": -63.9, "ωB97M-V in C-PCM": -54.9}, {"member": "Ga(OH)₂(H₂O)–NHGa(OH)₂(H₂O)", "note": "The form of [OH][Ga]([OH])(<-[OH2])[NH][Ga]([OH])([OH])<-[OH2] that is used has NH₂(Ga)(Ga) and OH(Ga) in place of the named form's NH(Ga)(Ga) and OH₂(Ga), since none was found that is clearly lower by ωB97M-V. The form of [NH2][Ga]([OH])([OH])<-[OH2] that is used has NH₃(Ga) and OH(Ga) in place of the named form's NH₂(Ga) and OH₂(Ga), since none was found that is clearly lower by ωB97M-V.", "ωB97M-V": -52.2, "PBE0-D3(BJ)": -49.7, "r²SCAN-D4": -49.0, "LC-ωPBE-D3(BJ)": -55.7, "CCSD(T)": -56.2, "ωB97M-V in C-PCM": -42.9}], "agreement": {"margin": 4.0, "all methods": {"on_each_member's_sign": {"agree": 2, "disagree": 0}, "on_each_pair's_order": {"agree": 1, "disagree": 0}}, "PBE0-D3(BJ) against ωB97M-V": {"on_each_member's_sign": {"agree": 2, "disagree": 0}, "on_each_pair's_order": {"agree": 1, "disagree": 0}, "mean_difference": 3.4, "mean_absolute_difference_as_percent_of_the_mean_size": 6.0, "mean_absolute_difference_in_changes_between_members_as_percent_of_their_mean_size": 21.2}, "r²SCAN-D4 against ωB97M-V": {"on_each_member's_sign": {"agree": 2, "disagree": 0}, "on_each_pair's_order": {"agree": 1, "disagree": 0}, "mean_difference": 3.2, "mean_absolute_difference_as_percent_of_the_mean_size": 5.7, "mean_absolute_difference_in_changes_between_members_as_percent_of_their_mean_size": 0.0}, "LC-ωPBE-D3(BJ) against ωB97M-V": {"on_each_member's_sign": {"agree": 2, "disagree": 0}, "on_each_pair's_order": {"agree": 1, "disagree": 0}, "mean_difference": -1.65, "mean_absolute_difference_as_percent_of_the_mean_size": 3.3, "mean_absolute_difference_in_changes_between_members_as_percent_of_their_mean_size": 43.5}, "CCSD(T) against ωB97M-V": {"on_each_member's_sign": {"agree": 2, "disagree": 0}, "on_each_pair's_order": {"agree": 1, "disagree": 0}, "mean_difference": -3.6, "mean_absolute_difference_as_percent_of_the_mean_size": 6.4, "mean_absolute_difference_in_changes_between_members_as_percent_of_their_mean_size": 9.4}, "ωB97M-V in C-PCM against ωB97M-V": {"on_each_member's_sign": {"agree": 2, "disagree": 0}, "on_each_pair's_order": {"agree": 1, "disagree": 0}, "mean_difference": 7.55, "mean_absolute_difference_as_percent_of_the_mean_size": 13.4, "mean_absolute_difference_in_changes_between_members_as_percent_of_their_mean_size": 41.2}}}]}